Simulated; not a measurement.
{"film": "amorphous In–Zn oxide (In:Zn = 1:1)", "defect": "one H in an oxygen vacancy", "series": "Single H atoms in oxygen vacancies in amorphous In–Zn oxide (In:Zn = 1:1), from site to site", "method": "Plane-wave PAW DFT in our DFT code, at the one k-point (¼, ¼, ¼) and at the film's own fixed lattice. r²SCAN found the structures, with the middle of a smooth cutoff at 330 eV in the searches and then at 540 eV. HSE06, DD-PBE0 and HISS are single points at those structures, at 510 eV. DD-PBE0 has 1/ε∞ = 0.248 of exact exchange, by the film's calculated ε∞, and HISS is a double range-separated hybrid. An even number of electrons was relaxed without spin, and then tested for a lower magnetic state in r²SCAN, but in the hybrids only at saddles with a narrow gap. \"HSE06, relaxed\" is no single point, but has each structure converged again in HSE06. At each charge DFT relaxed starting structures about the site, and for a full shell that stayed there a learned potential proposed more. The lowest form at the site was taken, which needn't be the lowest in the cell. Where hops were searched, it then settled, step by step, into any lower minimum that it reaches with its electrons kept, either over less than 0.2 eV or, if that minimum is no hop away, by a way no higher than its lowest hop. Values are for the settled form unless they say otherwise. Only forms with the H on metal were searched, and a hydroxyl beside trapped electrons may lie lower. Further electrons count as the defect's if a metal within 4.2 Å of the H has a good share of them, so their trap may be a new bond beside it. Some starts at −1 moved metals or an O by 1 to 3 Å to make room for one, and how fast such a form arises is unknown. The learned potential followed up only the first round of those starts, and only where that gave a new or lower form. A formation energy has the Fermi level at the conduction edge, counts O from ½O₂ and H from ½H₂ at rest, and has Kumagai and Oba's correction for a charge's images. A level (q/q′) is the Fermi level at which those charges tie. Levels are counted from the same method's conduction edge in the perfect cell, with its atoms at rest, so a negative one is in the gap and a positive one in the band. That edge is at Γ, from a 2×2×2 mesh. Electrons that spread over more than a quarter of the atoms are the band's, and give no value. Atoms' shares and charges, lengths and harmonic wavenumbers are r²SCAN's. A free energy adds the ideal gas and three modes for each atom that comes or goes, and no other change in the film's vibrations or edges. To see whether the glass itself had relaxed, each full shell's form was undone, with any missing O put back in the best of up to 25 holes. A form one hop away wasn't, and may include such a gain. It's the end of one of the lowest few hops, and others may end lower. In, Ga and Zn count as bonded to O within 2.65, 2.35 and 2.5 Å, and to H within 2.45, 2.2 and 2.25. A bond to O is broken or made if it passes that by 0.15 Å on both sides. Coordinates are in Å from the O, the vacant site, the H or the middle of two H.", "film's_making": "The film is modelled by 7 cubic, periodic and stoichiometric cells of 162 atoms, with no surface and no hydrogen of their own. A learned potential cooled each from a melt, at 10 K/ps from 1,900 to 700 K, at no pressure. 5 more of this film's cells were dropped for beginning to crystallise. r²SCAN relaxed the cells to zero pressure, though a cube keeps a shear stress of about 1 GPa, and aged them: it put a vacancy (neutral, and +2) or a proton at each O, or a hydride beside each metal atom, relaxed, undid that and relaxed again, and kept any form that was over 0.04 eV lower with no O–O or metal–metal bond. A wider search can still find lower ones. A sputtered or ALD film isn't made so, and its structure may differ.", "known_errors": "At 34 sites r²SCAN's search was repeated with twice the effort and another seed. Of their 60 forms, 49 kept their energy within 0.05 eV. Seven came out lower, by up to 0.4 eV (about 30% of r²SCAN's gap), and four higher, by up to 0.75. Forms in five compositions were relaxed again in cells eight times as large, in r²SCAN at the lower cutoff and with no new search. Some bare vacancies then gave their electrons to the band, and fell by 0.4 to 1.5 eV (30% of r²SCAN's gap or more), so the small cell can hold forms that a film wouldn't. They were all three neutral ones whose filled level lay within 0.3 eV of the conduction edge, three of 13 from there to 0.7, and seven of nine at +1 within 0.6, but none of 13 deeper forms. With electrons kept at the defect, 39 levels moved by 0.05 eV (root mean square; 4% of that gap), and 81 formation energies by 0.06, but 20 others, in which more than five atoms move over 0.5 Å, by 0.18 (15%). At the same structures, 16 r²SCAN levels differed in VASP by 0.04 eV, and 40 formation energies by 0.07 (root mean squares; 3 and 5% of the gap). From each method's conduction edge, 29 levels lay on average 0.57 eV higher in r²SCAN than in the RPA with G₀W₀'s edge, and 0.40 higher in HSE06 (19 and 14% of G₀W₀'s gap). DD-PBE0's and HISS's differed from the RPA's by 2 and 5% of it (root mean squares), though their gaps are 17% wider. Those tests were made before starts that rearrange the film were added at −1. With about twice the starts, that form's energy then stayed within 0.05 eV at 11 of 16 sites, fell at two, by up to 0.7 eV (about half of r²SCAN's gap), and rose at three, by up to 0.5. In cells eight times as large, 20 forms with two electrons trapped beside one H were relaxed again too. Five of the nine whose filled level lay over r²SCAN's conduction edge or within 0.3 eV of it gave them to the band, but none of 11 deeper ones. With their electrons kept, their levels moved by 0.05 eV (root mean square; 3% of r²SCAN's gap). ", "lab_check": "We found no measured thermodynamic level or formation energy of this defect in an amorphous film, so those and their trends with composition are unchecked. In crystalline ZnO, r²SCAN makes H on an O site a shallow donor, as is observed. Five of hydrogen's harmonic wavenumbers in crystalline ZnO and In₂O₃ were 5.3% from measured ones in r²SCAN (root mean square, with the stretches' anharmonicity taken out), which just misses our bar of 5%. This defect's two were 8% low and 5% high. HSE06's gap of amorphous InGaZnO₄ is 21% under measured ones, and DD-PBE0's and HISS's are 8 to 9% over.", "cell": {"atoms": "In36 Zn36 O90", "side_Å": 12.77, "film's_density_g/cm³": 6.32}, "site": "cell 2, site 75 (In3Zn), an O that was chosen at random, apart from its cell's others", "that_O_in_the_perfect_film": {"its_metals_(and_how_many_O_each_has)": "Zn at 1.93 Å (4 O), In at 2.13 Å (6 O), In at 2.25 Å (6 O), In at 2.50 Å (6 O)", "Bader_charge_e": -1.28, "electron's_potential_energy_over_the_mean_at_O_eV": 0.11, "atoms_within_3.5_Å_xyz": "O 0.00 0.00 0.00; Zn -0.19 1.26 -1.45; In -1.86 0.05 1.04; In 1.05 -1.94 -0.45; In 2.21 1.08 0.44; Zn 1.07 -1.00 2.38; O 2.63 -0.97 0.71; O 1.80 1.74 -1.48; O 0.35 -2.61 1.43; O -1.03 2.03 1.97; O 1.61 -1.12 -2.37; O -0.85 -2.66 -1.43; O 1.73 0.92 2.49; O -3.00 0.41 -0.93; O -0.87 -0.76 3.02; O -1.10 2.92 -1.17; Zn -0.08 -1.53 -3.13"}, "cell's_gap_eV": {"r²SCAN": 0.89, "HSE06": 2.0, "DD-PBE0": 2.66, "HISS": 2.88, "HSE06, relaxed": 2.04}, "calculated_static_permittivity_in_the_correction": 14.6, "charges": [{"charge": "+1", "starting_structures": "28", "hydrogen_is": "H on metal", "hydrogen": [{"nearest_O_Å": 2.823, "its_metals": "Zn at 1.69 Å (3 O), In at 1.98 Å (5 O)", "Bader_charge_e": -0.46}], "from_the_chosen_site_Å": 0.45, "film's_change": {"furthest_move": "Zn by 0.67 Å", "move_over_0.5_Å": "1 Zn", "bonds_broken": "1 Zn–O", "bonds_made": "1 Zn–O"}, "atoms_within_3.5_Å_xyz": "H 0.00 0.00 0.00; Zn 0.16 1.16 -1.22; In -1.59 0.02 1.18; In 1.61 -2.27 -0.32; O -2.69 0.36 -0.78; O -0.65 1.93 2.08; O 2.11 1.61 -1.20; In 2.80 1.06 0.67; O -0.34 -2.79 -1.24; O -0.75 2.81 -1.01; Zn 1.45 -1.06 2.51; O 0.74 -2.64 1.55; O 2.01 -1.24 -2.15; O 2.94 -1.03 0.82; O -0.51 -0.79 3.13; O 0.36 1.10 -3.14; Zn 0.31 -1.64 -2.92; O -2.46 -1.98 1.34; O 2.09 0.85 2.62", "H's_wavenumbers_cm⁻¹": [1288, 946, 610], "formation_energy_eV": {"r²SCAN": 2.66, "HSE06": 2.59, "DD-PBE0": 2.9, "HISS": 3.15, "HSE06, relaxed": 2.63}, "of_which_the_images'_correction_in_r²SCAN_eV": 0.1, "a_lower_form_one_hop_away": {"hop": "from H on metal to a hydroxyl", "barrier_in_r²SCAN_eV": 1.1, "formation_energy_eV": {"r²SCAN": 2.54, "HSE06": 2.32, "DD-PBE0": 2.63, "HISS": 2.96, "HSE06, relaxed": 2.33}}, "to_add_for_a_free_energy_eV": {"for its H, against 0.05 bar of H₂": {"250 °C": 0.41}, "note": "Those two gases can't be in equilibrium together. In H₂, water sets a far lower potential for O, which wasn't calculated."}}, {"charge": "0", "starting_structures": "4, of which 3 gave electrons to the conduction band", "hydrogen_is": "H on metal", "hydrogen": [{"nearest_O_Å": 2.785, "its_metals": "Zn at 1.70 Å (3 O), In at 2.03 Å (5 O)", "Bader_charge_e": -0.47}], "trapped_electrons": {"of_the_highest_filled_level": "In with 4 O has 33% (and gains 0.58 e), Zn with 3 O has 5% (and gains 0.09 e)", "closest_of_those_metals": "In–Zn at 3.51 Å, against 3.34 in the perfect film"}, "from_the_chosen_site_Å": 0.39, "film's_change": {"furthest_move": "O by 2.64 Å", "move_over_0.5_Å": "1 O, 1 Zn and 1 In", "bonds_broken": "2 In–O and 2 Zn–O", "bonds_made": "2 In–O"}, "trapped_electrons'_Kohn–Sham_level_eV": {"r²SCAN": -0.05, "HSE06": -0.6, "DD-PBE0": -1.24, "HISS": -1.15, "HSE06, relaxed": -0.57}, "formation_energy_eV": {"r²SCAN": 5.54, "HSE06": 5.49, "DD-PBE0": 5.5, "HISS": 5.93, "HSE06, relaxed": 5.51}}, {"charge": "−1", "starting_structures": "112, of which 93 gave electrons to the conduction band, 4 trapped their charge elsewhere in the film and 3 went to another place or bonding", "hydrogen_is": "H on metal", "hydrogen": [{"nearest_O_Å": 2.823, "its_metals": "Zn at 1.68 Å (3 O), In at 2.06 Å (5 O)", "Bader_charge_e": -0.47}], "trapped_electrons": {"of_the_highest_filled_level": "In with 3 O has 20% (and gains 0.66 e), In with 5 O has 12% (and gains 0.37 e)", "closest_of_those_metals": "In–In at 2.76 Å, against 3.21 in the perfect film"}, "from_the_chosen_site_Å": 0.46, "film's_change": {"furthest_move": "O by 1.51 Å", "move_over_0.5_Å": "6 O and 1 In", "bonds_broken": "6 In–O and 2 Zn–O", "bonds_made": "6 In–O"}, "atoms_within_3.5_Å_xyz": "H 0.00 0.00 0.00; Zn 0.27 1.14 -1.21; In -1.65 -0.01 1.24; O -2.70 0.51 -0.65; In 1.71 -2.25 -0.37; O -0.66 1.78 2.21; O 2.19 1.67 -1.18; O -0.69 2.79 -0.93; Zn 1.53 -1.08 2.45; O -0.10 -2.92 -1.27; O 2.06 -1.18 -2.19; O 0.86 -2.72 1.53; Zn -0.42 3.07 0.94; In 2.97 1.12 0.66; O 2.97 -1.02 0.83; O -0.41 -0.87 3.12; O 0.39 1.12 -3.12; Zn 0.33 -1.68 -2.90; O 2.17 0.85 2.58; O -2.48 -1.97 1.48", "H's_wavenumbers_cm⁻¹": [1288, 858, 610], "trapped_electrons'_Kohn–Sham_level_eV": {"r²SCAN": 0.03, "HSE06": -0.52, "DD-PBE0": -1.15, "HISS": -1.01, "HSE06, relaxed": -0.63}, "formation_energy_eV": {"r²SCAN": 4.33, "HSE06": 3.85, "DD-PBE0": 3.57, "HISS": 3.7, "HSE06, relaxed": 3.85}, "of_which_the_images'_correction_in_r²SCAN_eV": 0.03, "to_add_for_a_free_energy_eV": {"note": "Those two gases can't be in equilibrium together. In H₂, water sets a far lower potential for O, which wasn't calculated."}}], "level_(+1/−1)_from_the_conduction_edge_eV": {"r²SCAN": 0.83, "HSE06": 0.63, "DD-PBE0": 0.34, "HISS": 0.27, "HSE06, relaxed": 0.61}, "that_level_with_the_lower_forms_one_hop_away_eV": {"r²SCAN": 0.9, "HSE06": 0.77, "DD-PBE0": 0.47, "HISS": 0.37, "HSE06, relaxed": 0.76}, "stable_charge_at_the_conduction_edge,_before_any_hop": {"r²SCAN": "+1", "HSE06": "+1", "DD-PBE0": "+1", "HISS": "+1", "HSE06, relaxed": "+1"}, "those_methods_agree_on_it": true, "formation_energy_of_this_site's_vacancy_with_no_H,_before_any_settling_elsewhere,_by_charge_eV": {"+2": {"r²SCAN": 2.42, "HSE06": 2.44, "DD-PBE0": 3.05, "HISS": 3.35, "HSE06, relaxed": 2.48}, "0": {"r²SCAN": 3.57, "HSE06": 3.24, "DD-PBE0": 3.26, "HISS": 3.59, "HSE06, relaxed": 3.24}}, "energy_of_filling_it_from_H₂,_for_each_H,_with_electrons_at_the_conduction_edge_eV": {"from charge 0 to +1": {"r²SCAN": -0.91, "HSE06": -0.65, "DD-PBE0": -0.36, "HISS": -0.43, "HSE06, relaxed": -0.61}, "from charge +2 to +1": {"r²SCAN": 0.25, "HSE06": 0.16, "DD-PBE0": -0.15, "HISS": -0.19, "HSE06, relaxed": 0.14}}, "notes": ["At charge 0, in r²SCAN, HSE06 and relaxed HSE06, the highest filled level lies over the conduction edge or within 0.6 eV of it, so in a larger cell the band may take its electrons.", "At charge 0, the form given is a separate and much higher structure, and not the lowest charge's form with one electron fewer, so no level is taken from it.", "At charge −1, in r²SCAN, the highest filled level lies over the conduction edge or within 0.3 eV of it, so in a larger cell the band may take its electrons.", "At charge −1, the film doesn't go back once the defect is undone, but in r²SCAN stays 0.23 eV over where it began."], "note_on_the_runs": "A run of rough relaxations has up to four, with the time of all and the steps of the longest.", "run_times": ["rough r²SCAN relaxations of a search, in our DFT code, 15 runs (162 atoms): 50 to 425 s each on 8 vCPUs (AMD EPYC).", "relaxations with a learned potential, and not DFT (162 atoms): 6 s on one shared H100.", "rough r²SCAN relaxations of a search, in our DFT code, 43 runs (162 atoms): 122 to 3,277 s each on 4 vCPUs (AMD EPYC, AMD EPYC 9755, Intel Xeon).", "r²SCAN relaxation and single point, in our DFT code, 6 runs (162 atoms): 193 to 654 s each on 8 vCPUs (AMD EPYC, AMD EPYC 9755).", "single points in HSE06, DD-PBE0, HISS, with the search for lower states, in our DFT code, 2 runs (162 atoms): 56 to 70 s each on one H200.", "HSE06 relaxation and single point, in our DFT code, 2 runs (162 atoms): 28 to 29 s each on one H200.", "r²SCAN force constants by finite differences, in our DFT code, 3 runs (162 atoms): 212 to 290 s each on 8 vCPUs (AMD EPYC, AMD EPYC 9755).", "single points in HSE06, DD-PBE0, HISS, with the search for lower states, in our DFT code, 2 runs (162 atoms): 50 to 137 s each on one H100.", "HSE06 relaxation and single point, in our DFT code, 2 runs (162 atoms): 26 to 57 s each on one H100.", "the molecule O₂ in each method, in our DFT code (2 atoms): 44 s on one H200.", "the molecule H₂ in each method, in our DFT code (2 atoms): 56 s on one H200.", "single points in r²SCAN, HSE06, DD-PBE0, HISS, with the search for lower states, in our DFT code (162 atoms): 122 s on one H200.", "single points in HSE06, with the search for lower states, in our DFT code (162 atoms): 38 s on one H200."]}